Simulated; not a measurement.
{"formula": "Tl3CeBr2Cl6", "space_group": "P2/m", "property": "orbital make-up of the electronic states", "method": {"name": "r²SCAN+rVV10, with Löwdin's projections of the states", "program": "our DFT code", "known_error": "In our tests on 61 crystals, our DFT code and VASP agreed within 0.05 eV on a centre and 1 point on a share nine times in ten, but another choice of orbitals often changes a share by 10 to 60% of itself, and typically moves a centre by 0.1 eV, or by 0.3 for an early metal's d and 0.7 for a metal's p."}, "notes": ["Our DFT code projects the states on free atoms' orbitals, made orthogonal by Löwdin's method, and our own script averages over energy, so counts and shares are approximate.", "A shell's centre is the mean energy of the middle 80% of its filled states, over all its element's atoms, and its marks are the means around their 10% and 90% points. Its count includes its share of the bonds, so a formally empty shell has one too.", "Energies are from the valence-band top, and states are counted down to −12 eV, or −17 for Tl 6s, Tl 6p, Ce 5d, Br 4p and Cl 3p. A shell may have gaps between its marks, so its centre is a mean and needn't be a level. Weight in a distant band can pull a mark far out, and the centre too.", "The shares of the highest filled and the lowest empty state are means over any states that are degenerate with them. Those within 0.3 eV can differ, since a flatter band nearby can outweigh that state.", "The rest of the states lies in shells that aren't named, such as most elements' outer s, or in no orbital, as between the atoms. Most metals' empty p shells aren't projected on, so their neighbours' counts and shares take in part of that weight.", "The d shell of Ce is wide enough to take in part of the neighbours' states, so its weight in the filled states can be too high.", "These states are calculated without spin–orbit coupling, which would split Br 4p, Ce 4f and Tl 6p."], "caution": "The crystal's structure or ground state is in some doubt; see the notes after the results.", "values": {"filled_shells": {"Tl 6s": {"electrons_per_atom": 1.8, "centre_eV": -3.66, "lower_mark_eV": -5.9, "upper_mark_eV": -0.5}, "Tl 6p": {"electrons_per_atom": 0.9, "centre_eV": null, "lower_mark_eV": null, "upper_mark_eV": -1.0}, "Ce 5d": {"electrons_per_atom": 1.9, "centre_eV": null, "lower_mark_eV": null, "upper_mark_eV": -2.1}, "Ce 4f": {"electrons_per_atom": 1.0, "centre_eV": -1.96, "lower_mark_eV": -2.8, "upper_mark_eV": -0.8}, "Br 4p": {"electrons_per_atom": 5.3, "centre_eV": -1.71, "lower_mark_eV": -4.0, "upper_mark_eV": -0.4}, "Cl 3p": {"electrons_per_atom": 5.3, "centre_eV": -2.5, "lower_mark_eV": -3.8, "upper_mark_eV": -1.6}}, "shares_within_0.3_eV_of_the_valence_band_top_percent": {"Br 4p": 51, "Tl 6s": 29, "Cl 3p": 11, "Ce 4f": 4, "Tl 6p": 3, "Ce 5d": 1, "the rest": 1}, "shares_within_0.3_eV_of_the_conduction_band_bottom_percent": {"Ce 4f": 96, "Cl 3p": 3, "Br 4p": 1}, "shares_of_the_highest_filled_state_percent": {"Br 4p": 45, "Tl 6s": 30, "Cl 3p": 13, "Ce 4f": 10, "Tl 6p": 1, "the rest": 1}, "shares_of_the_lowest_empty_state_percent": {"Ce 4f": 100}}, "structure": {"cell": {"a": 6.18, "b": 8.022, "c": 16.165, "beta": 90.36}, "sites": [["Tl", "1a", 0, 0, 0], ["Tl", "1f", 0, 0.5, 0.5], ["Tl", "4o", 0.4366, 0.231, 0.7469], ["Ce", "1e", 0.5, 0.5, 0], ["Ce", "1g", 0.5, 0, 0.5], ["Br", "2m", 0.2025, 0, 0.1363], ["Br", "2n", 0.1418, 0.5, 0.6955], ["Cl", "2m", 0.1998, 0, 0.6146], ["Cl", "2n", 0.2964, 0.5, 0.1394], ["Cl", "4o", 0.25, 0.2642, 0.9342], ["Cl", "4o", 0.3058, 0.2359, 0.4136]], "relaxed_in": "r²SCAN+rVV10", "starting_structure": "a calculated one from the Alexandria database"}, "ground_state": {"method": "r²SCAN+rVV10", "program": "our DFT code", "energy_above_hull_meV_per_atom": 81, "magnetic_order": "none"}, "notes_on_the_results": {"notes": ["Part of Tl 6p lies far down, among the s bands, which pull its lower mark down to −14.7 eV, and can pull its centre too, which comes out at −5.01 eV, so neither is given as a value.", "Part of Ce 5d lies far down, among the s bands, which pull its lower mark down to −14.8 eV, and can pull its centre too, which comes out at −4.88 eV, so neither is given as a value.", "The remaining notes are on the crystal's structure and ground state.", "The crystal's relaxation began in space group C2/m with 12 atoms in the primitive cell, and didn't keep that symmetry.", "In r²SCAN+rVV10, a gap as narrow as this crystal's is often half the real one, or less."]}, "run_times": {"this_property": ["Our DFT code, r²SCAN+rVV10 single point with density of states (24 atoms, 60 k-points, 252-point k-mesh for the density of states): 1.8 min on 16 vCPUs (Intel Xeon)."]}}